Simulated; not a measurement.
{"formula": "Sr5SnS6", "space_group": "C2/m", "property": "effective masses", "method": {"name": "r²SCAN+rVV10 without spin–orbit coupling or phonons, as the bare bands' conductivity masses, averaged over each edge's carriers at 300 K", "program": "The DFT code and BoltzTraP2 26.3.1", "known_error": "In our tests against HSE06 with spin–orbit coupling, r²SCAN's mean masses were 8% off for the electrons of 12 semiconductors and 13% off for the holes of nine, which were mostly too light."}, "notes": ["A carrier's mass is the harmonic mean over directions.", "The distance to the next band is the least at one k-point, among the states within 0.1 eV of the edge.", "Coordinates of k are in the reciprocal axes of the conventional cell.", "The remaining notes are on the crystal's structure and ground state.", "The gap in r²SCAN+rVV10 is typically 20 to 30% too narrow, by our tests."], "structure": {"cell": {"a": 7.336, "b": 12.705, "c": 7.334, "beta": 109.46}, "sites": [["Sr", "2a", 0, 0, 0], ["Sr", "4g", 0, 0.3346, 0], ["Sr", "4h", 0, 0.1669, 0.5], ["Sn", "2d", 0, 0.5, 0.5], ["S", "4i", 0.2512, 0, 0.7485], ["S", "8j", 0.2488, 0.3342, 0.7492]], "relaxed_in": "r²SCAN+rVV10", "starting_structure": "a calculated one from the Alexandria database"}, "values": {"electron_mass_mₑ": 0.44, "electron_masses_by_direction_mₑ": {"along [101]": 0.44, "along b": 0.44, "along [10−1]": 0.45}, "electron_density_of_states_mass_mₑ": 1.0, "effective_density_of_conduction_states_at_300_K_per_cm3": 2.7e+19, "conduction_bottom_at": "zone-boundary point k = (0, 1, 0)", "distance_to_the_next_conduction_band_eV": 0.58, "hole_mass_mₑ": 2.8, "hole_masses_by_direction_mₑ": {"at 6° from c": 2.0, "at 6° from the normal to the bc plane": 2.1, "along b": 9.6}, "hole_density_of_states_mass_mₑ": 4.1, "effective_density_of_valence_states_at_300_K_per_cm3": 2.1e+20, "valence_top_at": "zone-boundary point k = (0, 0, 0.5)", "distance_to_the_next_valence_band_eV": 0.95}, "ground_state": {"method": "r²SCAN+rVV10", "program": "dft", "energy_above_hull_meV_per_atom": 31, "magnetic_order": "none"}, "run_times": {"this_property": ["r²SCAN+rVV10 single point with band energies, 6 runs (12 atoms, 3×3×3 k-mesh): from 11 s (bands at 131 k-points) to 18 s (bands at 291 k-points) on 16 vCPUs (AMD EPYC), summing to 86 s.", "BoltzTraP2, band interpolation and Boltzmann transport (12 atoms, 3 bands, 707 irreducible k-points): 23 s on 4 vCPUs (AMD EPYC).", "Together these used 24 vCPU-minutes."]}}